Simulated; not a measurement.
{"material": "amorphous Al₅₃Mg₄₇ oxynitride with 47% N", "family": "silicate glasses and oxynitrides", "design": {"base": "Al", "second": "Mg", "second_percent": 47, "third": null, "third_percent": 0, "fourth": null, "fourth_percent": 0, "nitrogen": 47}, "nominal_atomic_percent": {"Al": 26.18, "Mg": 23.22, "N": 23.78, "O": 26.82}, "method": "The learned potential PET-MAD-S 1.6 cooled 6 melts of about 100 atoms (starting temperature 3000 to 3700 K) at 67 to 240 K/ps, with its pressure corrected to DFT's, to 45% of their starting temperature, and then to 300 K in a few ps. r²SCAN+rVV10 then relaxed each glass's atoms and volume at 0 K. Springs kept the hot anions from pairing. So fast a quench leaves more disorder than a real glass has, and the composition may really crystallise or unmix. VASP then calculated the cells in r²SCAN+rVV10 at one k-point, without spin. A cell counts as relaxed if no force is over 0.15 eV/Å. A learned potential proposes how the ions follow a strain or a field, and directions in which it slides are pinned. That can leave one cell's modulus a fifth too high. The moduli are Voigt's averages, an upper bound. Neighbours are counted within 1.32 times the cation's usual distance to its three nearest anions, and their means are over the cations. The mean bond length averages each kind of bond's median. The formation energy is from the elements' crystals and molecules, whose runs had their own cutoff and k-meshes, with no correction. The electrons' responses are plain r²SCAN's. The spectrum is of independent electrons on a finer mesh, with the empty bands raised by HSE06's shift. Tauc's line is fitted where α is 30,000 to 200,000 per cm, and no gap is given where it ends well below the cells' lowest transitions. The index is at 633 nm, from ε∞ in a finite field, with that spectrum's dispersion.", "check_against_measurements": {"summary": "Against measurements on dense films and bulk glasses of oxides and oxynitrides, this method's mean error, and its root-mean-square error in a change, were: density 1% low and 5% (45 cases); Young's modulus 18% low and 21% (29 cases); index 1% high and 3% (34 cases); dielectric constant κ 3% low and 37% (76 cases); Tauc gap 13% low and 23% (31 cases, and 1 with no value). Over amorphous materials of all sorts, they were 1% high and 2% for 50 bond lengths, and 1% high and 13% for 53 coordination numbers. No formation energy or thermal conductivity was compared.", "properties": {"density": {"bar": "met", "least_change_taken_as_resolved": "12%"}, "Young's modulus": {"bar": "missed, with an error in a change of 21% (23% among films), against a bar of 11% and 64% for predicting no change", "least_change_taken_as_resolved": "26%"}, "refractive index": {"bar": "missed, with an error in a change of 4.1% among films, against a bar of 3.5% and 19% for predicting no change", "least_change_taken_as_resolved": "7%"}, "dielectric constant κ": {"bar": "missed, with an error in a change of 37% (45% among films), against a bar of 15% and 90% for predicting no change", "least_change_taken_as_resolved": "57%"}, "Tauc gap": {"bar": "missed, with an error in a change of 23%, against a bar of 9% and 39% for predicting no change", "least_change_taken_as_resolved": "26%"}, "mean bond length": {"bar": "missed, with an error in a change of 2.7% among films, against a bar of 2% and 22% for predicting no change", "least_change_taken_as_resolved": "4%"}, "mean coordination number": {"bar": "missed, with an error in a change of 13% (15% among films), against a bar of 10% and 69% for predicting no change", "least_change_taken_as_resolved": "17%"}}}, "density_g_per_cm3": {"mean": 2.916, "standard_error": 0.018, "cells": 6}, "youngs_modulus_gpa": {"mean": 156.033, "standard_error": 5.983, "cells": 6}, "refractive_index": {"mean": 1.898, "standard_error": 0.004, "cells": 4}, "static_dielectric_constant": {"mean": 10.11, "standard_error": 0.234, "cells": 4}, "tauc_gap_ev": {"mean": 3.211, "standard_error": 0.093, "cells": 4}, "mean_coordination": {"mean": 4.234, "standard_error": 0.028, "cells": 6}, "mean_bond_length_angstrom": {"mean": 1.953, "standard_error": 0.003, "cells": 6}, "formation_energy_ev_per_atom": {"mean": -2.114, "standard_error": 0.011, "cells": 6}, "reuss_lower_bound_on_youngs_modulus_gpa": 143.992, "neighbours": {"Al": {"N": {"number": 2.276, "median_distance_angstrom": 1.861}, "O": {"number": 1.763, "median_distance_angstrom": 1.808}}, "Mg": {"N": {"number": 2.0, "median_distance_angstrom": 2.117}, "O": {"number": 2.453, "median_distance_angstrom": 2.034}}, "N": {"Al": {"number": 2.5, "median_distance_angstrom": 1.861}, "Mg": {"number": 1.958, "median_distance_angstrom": 2.117}}, "O": {"Al": {"number": 1.719, "median_distance_angstrom": 1.808}, "Mg": {"number": 2.131, "median_distance_angstrom": 2.034}}}, "spectrum": {"note": "Near and below the gap it includes the defect states that so fast a quench leaves.", "photon_energy_ev": [2.2, 2.7, 3.2, 3.7, 4.2, 4.7, 5.2, 5.7, 6.2], "epsilon_2": [0.0, 0.0, 0.017, 0.092, 0.375, 0.527, 0.821, 1.128, 1.43]}, "notes_on_the_results": {"remarks": ["1 of the 6 melts showed Bragg peaks at first, and ended amorphous only when cooled again, faster.", "HSE06's highest filled and lowest empty levels at Γ, which may be a defect's, lie 3.31, 3.47, 3.38, 3.16 eV apart in the cells. It puts the six levels on each side of the gap 0.83 eV further apart, on average, than r²SCAN does.", "Tauc's line is fitted to the cells' mean r²SCAN spectrum of independent electrons, raised by that much, where α is 30,000 to 200,000 cm⁻¹. α first reaches 10,000 cm⁻¹ at 3.40 eV and 100,000 cm⁻¹ at 5.20 eV.", "The cells' own indices are 1.910, 1.893, 1.892, 1.897, and those cells' mean density is 2.937 g/cm³."]}, "run_times": ["melt and quench on the learned potential PET-MAD-S 1.6 (with VASP's single points, to correct its pressure), 6 runs (97 to 101 atoms): 6,075 to 8,421 s each on 4 vCPUs (AMD EPYC).", "r²SCAN+rVV10 relaxation in VASP, 6 runs (97 to 101 atoms): 258 to 775 s each on 16 vCPUs (AMD EPYC).", "r²SCAN response to a field in VASP, 4 runs (97 to 101 atoms): 527 to 867 s each on 16 vCPUs (AMD EPYC, Intel Xeon).", "r²SCAN+rVV10 force constants in VASP, 4 runs (97 to 101 atoms): 465 to 689 s each on 16 vCPUs (AMD EPYC, Intel Xeon).", "r²SCAN+rVV10 elastic constants in VASP, 6 runs (97 to 101 atoms): 676 to 956 s each on 16 vCPUs (AMD EPYC, Intel Xeon).", "HSE06 levels in VASP, 4 runs (97 to 101 atoms): 112 to 142 s each on 16 vCPUs (AMD EPYC, Intel Xeon).", "r²SCAN optical spectrum in VASP, 4 runs (97 to 101 atoms): 405 to 451 s each on 16 vCPUs (AMD EPYC)."]}